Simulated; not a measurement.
{"formula": "CeNiC2", "space_group": "Amm2", "property": "relaxed structure and ground state", "method": {"name": "revPBE+D3", "program": "dft", "in_general": "The crystal is relaxed with density functional theory in a plane-wave PAW code, using revPBE+D3, with spin. That is revPBE, a GGA functional, with the D3(BJ) correction for dispersion forces. DFT starts from a learned potential's guess (PET-MAD or PET-OMat) where that lies near the starting structure, and from the starting structure too where the guess goes far. A few collinear magnetic orders are tried wherever a moment survives, and the relaxation keeps the starting symmetry unless such an order lowers it. All this is at 0 K, for perfectly ordered crystals, without zero-point energy, spin–orbit coupling or a Hubbard U."}, "notes": ["Ce's 4f electrons are in the valence. Functionals often place such levels poorly, and we haven't tested revPBE+D3 on them."], "values": {"volume_Å3_per_atom": 12.59, "density_g_per_cm3": 7.35, "formation_energy_eV_per_atom": -0.2, "band_gap_eV": 0.0, "magnetic_order": "antiferromagnetic", "net_spin_moment_μB_per_formula_unit": 0.0, "largest_atomic_spin_moment_μB": 0.28}, "structure": {"cell": {"a": 3.749, "b": 4.509, "c": 5.959}, "sites": [["Ce", "2a", 0, 0, 0], ["Ni", "2b", 0.5, 0, 0.3964], ["C", "4e", 0.5, 0.1547, 0.706]], "relaxed_in": "revPBE+D3", "starting_structure": "a calculated one from the Materials Project", "before_relaxation": {"space_group": "Amm2", "cell": {"a": 3.863, "b": 4.509, "c": 6.059}, "sites": [["Ce", "2a", 0, 0, 0], ["Ni", "2b", 0.5, 0, 0.3945], ["C", "4e", 0.5, 0.1526, 0.7037]]}}, "notes_on_the_results": {"notes": ["Relaxed CeNiC₂: space group Amm2, 4 atoms in the primitive cell, 12.59 Å³ per atom, 7.35 g/cm³", "Neighbours: Ce has 8 C (4 at 2.66 and 4 at 2.73 Å) and 6 Ni (4 at 3.00 and 2 at 3.02 Å). Ni has 4 C (2 at 1.93 and 2 at 1.97 Å) and 6 Ce (4 at 3.00 and 2 at 3.02 Å). C has 1 C at 1.40 Å, 2 Ni at 1.93 and 1.97 Å and 4 Ce (2 at 2.66 and 2 at 2.73 Å). The shortest Ce–Ce distance is 3.74 Å and Ni–Ni 3.74 Å.", "Formation energy: −0.200 eV per atom, from fcc Ce (space group Fm-3m), ferromagnetic fcc Ni (space group Fm-3m) and graphite (space group P6_3/mmc).", "Magnetism: undecided, since the lowest states are too close to rank with confidence. The results here are for one of them, which is antiferromagnetic, with no net moment. Spins are opposed in 1/3 of the Ce–Ce pairs at 3.74 Å and in none at 4.51 Å. The spins form alternating (100) layers, 3.7 Å apart. The moments within atomic spheres, whose radii are about 0.4 of each atom's shortest bond and so grow with it, are Ce ±0.28 μB. DFT often gives a metal weak moments that the real one lacks, so these may not be real.", "This is the lowest state found from seven collinear starts. On the structure relaxed from parallel spins, rougher runs with fewer k-points give the states these energies in meV per Ce, by the share of Ce–Ce pairs that are opposed: this order (1/3 at 3.74 Å and none at 4.51 Å), −1.5; all at 3.74 Å and none at 4.51 Å, −0.6; 2/3 at 3.74 Å and all at 4.51 Å, −0.5; 2/3 at 3.74 Å and none at 4.51 Å, −0.5; parallel, 0. With the full k-points, and relaxed only where that promised a gain, this state lies 1.4 meV per Ce below parallel spins. Relaxing this order promised next to no gain, so its structure is the one to which the parallel start relaxed. The list leaves out the state without moments, which lies at −0.2.", "Band gap (revPBE+D3): none, so it is a metal. The density of states at the Fermi level, averaged over about 0.1 eV, is 1.36 per eV per atom."]}, "run_times": {"this_calculation": ["revPBE+D3 single point, 13 runs: from 8 s (4 atoms, 640 k-points, light settings) to 2.1 min (8 atoms, 300 k-points, spin-polarised, light settings) on 4 vCPUs, summing to 8.5 min.", "revPBE+D3 single point, 2 runs (8 atoms, spin-polarised): 27 s (2,268 k-points) and 65 s (300 k-points, light settings) on 16 vCPUs.", "revPBE+D3 relaxation, 2 runs (4 atoms, 672 k-points, spin-polarised, 6 steps): 80 to 89 s each on 4 vCPUs (AMD EPYC).", "revPBE+D3 relaxation, 3 runs (4 atoms): from 39 s (4,536 k-points, 8 steps) to 2.8 min (4,050 k-points, spin-polarised, 7 steps) on 16 vCPUs, summing to 5.1 min.", "revPBE+D3 single point with band energies (8 atoms, 2,268 k-points, bands at 380 k-points, spin-polarised): 51 s on 16 vCPUs (AMD EPYC).", "s-dftd3, D3 dispersion energies at several volumes (4 atoms): 1 s on 4 vCPUs (AMD EPYC).", "Together these used 2.8 vCPU-hours."]}}